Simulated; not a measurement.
{"formula": "Al2W3O12", "space_group": "Pbcn", "property": "relaxed structure and ground state", "method": {"name": "PBEsol", "program": "dft", "in_general": "The crystal is relaxed with density functional theory in a plane-wave PAW code, using PBEsol, a GGA functional, with spin. DFT starts from a learned potential's guess (PET-MAD or PET-OMat) where that lies near the starting structure, and from the starting structure too where the guess goes far. A few collinear magnetic orders are tried wherever a moment survives, and the relaxation keeps the starting symmetry unless such an order lowers it. All this is at 0 K, for perfectly ordered crystals, without zero-point energy, spin–orbit coupling, a Hubbard U or long-range dispersion forces."}, "structure": {"cell": {"a": 12.676, "b": 9.092, "c": 9.182}, "sites": [["Al", "8d", 0.1189, 0.2502, 0.0338], ["W", "4c", 0, 0.5244, 0.25], ["W", "8d", 0.1445, 0.1048, 0.3817], ["O", "8d", 0.0215, 0.1838, 0.4292], ["O", "8d", 0.0657, 0.364, 0.8793], ["O", "8d", 0.0948, 0.411, 0.1623], ["O", "8d", 0.1389, 0.0882, 0.9094], ["O", "8d", 0.168, 0.1384, 0.1938], ["O", "8d", 0.245, 0.1834, 0.4914]], "relaxed_in": "PBEsol", "starting_structure": "a calculated one from the Materials Project", "before_relaxation": {"space_group": "Pbcn", "cell": {"a": 12.608, "b": 9.087, "c": 9.165}, "sites": [["Al", "8d", 0.1197, 0.2502, 0.035], ["W", "4c", 0, 0.524, 0.25], ["W", "8d", 0.1449, 0.1025, 0.3806], ["O", "8d", 0.02, 0.1808, 0.4262], ["O", "8d", 0.0644, 0.365, 0.8827], ["O", "8d", 0.0966, 0.4091, 0.1653], ["O", "8d", 0.14, 0.0914, 0.9075], ["O", "8d", 0.1708, 0.1366, 0.1924], ["O", "8d", 0.2445, 0.1818, 0.4933]]}}, "values": {"volume_Å3_per_atom": 15.56, "density_g_per_cm3": 5.01, "formation_energy_eV_per_atom": -2.437, "band_gap_eV": 4.52, "least_direct_gap_eV": 4.58, "magnetic_order": "none"}, "notes_on_the_results": {"notes": ["Relaxed Al₂W₃O₁₂: space group Pbcn, 68 atoms in the primitive cell, 15.56 Å³ per atom, 5.01 g/cm³", "Neighbours: Al has 6 O at 1.87 to 1.91 Å [AlO₆ octahedron]. W1 and W2 have 4 O at 1.77 to 1.78 Å [WO₄ tetrahedron]. O1, O2, O3, O4, O5 and O6 have 1 W at 1.77 to 1.78 Å and 1 Al at 1.87 to 1.91 Å (W–O–Al 142 to 173°). The shortest Al–W distance is 3.47 Å.", "Formation energy: −2.437 eV per atom, from fcc Al (space group Fm-3m), bcc W (space group Im-3m) and O₂ molecules.", "Magnetism: no moments survive from a start with parallel spins.", "Band gap (PBEsol): 4.52 eV, indirect, from Γ to a point near k = (0, 0.42, 0). At their nearest, the two edges' k-points lie 0.29 Å⁻¹ apart. The least direct gap is 4.58 eV, at Γ. Here k is in the reciprocal axes of the conventional cell."]}, "run_times": {"this_calculation": ["The learned potential PET-MAD, first guess at the structure, which DFT may not use (68 atoms): 32 s on 4 vCPUs (AMD EPYC).", "PBEsol single point, 2 runs (68 atoms): 16 s (8 k-points, spin-polarised) and 16 s (36 k-points) on 16 vCPUs (AMD EPYC).", "PBEsol relaxation (68 atoms, 8 k-points, 5 steps): 16 s on 16 vCPUs (Intel Xeon).", "PBEsol single point with band energies, 3 runs (68 atoms, 8 k-points): from 12 s (bands at 8 k-points) to 36 s (bands at 48 k-points) on 16 vCPUs (AMD EPYC), summing to 63 s.", "Together these used 32 vCPU-minutes."]}}